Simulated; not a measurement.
{"formula": "C22H24CoN4O8", "space_group": "P-1", "property": "refractive index and optical absorption", "method": {"name": "r²SCAN+rVV10 by independent particles, moved to HSE06's gap, without excitons, local fields, phonons or spin–orbit coupling", "program": "dft", "known_error": "We have no test on magnets, and in our tests on 54 other crystals with direct gaps over 1.2 eV, it missed the refractive index measured below the gap by 3% on average."}, "notes": ["The onsets share the error of HSE06's gap. In our tests on 44 magnetic insulators of 3d metals, HSE06 missed the measured gap, mostly an edge of absorption, by 0.7 eV on average, and was usually too wide.", "Coordinates of k are in the reciprocal axes of the conventional cell.", "The remaining notes are on the crystal's structure and ground state.", "Without a U, the gap in r²SCAN+rVV10 of a compound with moments on an open d shell can be several times too narrow.", "r²SCAN+rVV10 can choose the wrong magnetic order, or give one to a crystal that really has none."], "caution": "Some of these results are doubtful; see the notes after them.", "values": {"refractive_index_at_long_wavelengths": 1.69, "electronic_permittivity": 2.86, "refractive_index_at_589_nm": 1.72, "refractive_index_at_589_nm_by_polarisation": {"at 9° from a": 1.54, "at 25° from c": 1.76, "at 25° from b": 1.85}, "birefringence_at_long_wavelengths": 0.279, "birefringence_at_589_nm": 0.306, "abbe_number": 34, "onset_of_direct_absorption_at_1_per_μm_eV": 4.84, "onset_above_band_gap_eV": 0.88, "onset_of_direct_absorption_at_10_per_μm_eV": 5.65, "direct_absorption_at_589_nm_per_μm": 0, "efficiency_of_an_ideal_solar_cell_0.5_μm_thick_by_direct_absorption_percent": 0.0}, "structure": {"cell": {"a": 7.286, "b": 8.823, "c": 9.205, "alpha": 79.23, "beta": 80.43, "gamma": 70.46}, "sites": [["N", "2i", 0.1507, 0.9506, 0.7898], ["N", "2i", 0.297, 0.7894, 0.6162], ["H", "2i", 0.047, 0.295, 0.7031], ["H", "2i", 0.0469, 0.5987, 0.0448], ["H", "2i", 0.1117, 0.4098, 0.4385], ["H", "2i", 0.2354, 0.6935, 0.8427], ["H", "2i", 0.2322, 0.4396, 0.0492], ["H", "2i", 0.2134, 0.7066, 0.1069], ["H", "2i", 0.2666, 0.2338, 0.2477], ["H", "2i", 0.2785, 0.7262, 0.3476], ["H", "2i", 0.3712, 0.7953, 0.0666], ["H", "2i", 0.3684, 0.9343, 0.31], ["H", "2i", 0.3876, 0.0575, 0.9089], ["H", "2i", 0.4563, 0.4728, 0.2464], ["Co", "1a", 0, 0, 0], ["C", "2i", 0.115, 0.2164, 0.6188], ["C", "2i", 0.1516, 0.2795, 0.4712], ["C", "2i", 0.1682, 0.0477, 0.6541], ["C", "2i", 0.2287, 0.8001, 0.7616], ["C", "2i", 0.2414, 0.1789, 0.3615], ["C", "2i", 0.2589, 0.9478, 0.5428], ["C", "2i", 0.3003, 0.1681, 0.9588], ["C", "2i", 0.2982, 0.011, 0.3952], ["C", "2i", 0.3778, 0.6287, 0.4136], ["C", "2i", 0.3987, 0.6431, 0.5574], ["C", "2i", 0.4791, 0.4856, 0.3562], ["O", "2i", 0.1208, 0.1868, 0.9961], ["O", "2i", 0.156, 0.5333, 0.1006], ["O", "2i", 0.2299, 0.8141, 0.1001], ["O", "2i", 0.386, 0.2648, 0.9744]], "relaxed_in": "r²SCAN+rVV10", "starting_structure": "a measured one from the Crystallography Open Database"}, "ground_state": {"method": "r²SCAN+rVV10", "program": "dft", "energy_above_hull_meV_per_atom": 158, "magnetic_order": "ferromagnetic", "kind_of_order_is_decided_in_this_method": false}, "notes_on_the_results": {"notes": ["Every transition is moved up by 2.19 eV, which makes the least direct gap 4.01 eV, as in HSE06. The band gap in HSE06 is 3.96 eV, and without phonons nothing is absorbed between the two.", "The transition across r²SCAN+rVV10's least direct gap, at the zone-boundary point k = (0, 0, 0.5), is forbidden or nearly so: its Kane energy 2|p|²/m is under 0.01 eV. The first transition at that point whose mean Kane energy is 1 eV or more lies 1.65 eV higher.", "Direct absorption that is under 1 per μm, but can still matter in a thick piece, begins at the least direct gap of 4.01 eV.", "Some polarisation reaches 1 per μm at 4.08 eV, but from 4.13 to 4.82 eV none does, and only at 5.98 eV do they all. The first polarisation lies at 47° from c and the last at 38° from c, 84° apart. In between, the strongest absorption falls back to 0.00 per μm, at 4.29 eV.", "Up to 11 eV, the mean ε₂, smoothed, has 6 peaks, of which the lowest in energy and the most prominent are 0.45 at 5.0 eV, 2.7 at 5.9 eV, 3.6 at 6.5 eV and 3.9 at 7.7 eV.", "The shift exceeds the gap that it corrects, so the strength of the absorption near the edge is uncertain. Where that absorption is strong, the index is uncertain too, even at long wavelengths. In a magnet one shift for all transitions is crude, and those within an ion's own shell, which colour many such crystals, are missing. Local fields would lower the index and the absorption most for light polarised perpendicular to its chains.", "A weaker band lies below the main absorption, and the onset at 1 per μm may be either's.", "The remaining notes are on the crystal's structure and ground state.", "Its volume ends 6% smaller than in the measured structure from which it began. The calculation leaves out thermal and zero-point expansion.", "The magnetic order is undecided, since the lowest states are too close to rank with confidence. The spins lie 7.3 Å or more apart and hardly couple, so they would be paramagnetic at all but the lowest temperatures."]}, "run_times": {"this_property": ["HSE06 single point with band energies (59 atoms, 12 k-points, bands at 6 k-points, spin-polarised): 2.0 min on 16 vCPUs (AMD EPYC).", "r²SCAN+rVV10 single point with independent-particle optics, 2 runs (59 atoms, 90 k-points, spin-polarised): 3.2 min (1 k-point for the optics, 80 empty bands) and 65 min (142 empty bands) on 16 vCPUs (AMD EPYC).", "Together these used 19 vCPU-hours."]}}